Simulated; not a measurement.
{"reaction": "[GaF₂(H₂O)₄]⁺ + F⁻ ⇌ [GaF₃(H₂O)₃] + H₂O", "what": "Binding of F⁻, to give Ga(III) with 3 × fluoride, at a net charge of 0", "ligand": {"name": "fluoride", "as_a_neutral_molecule": "HF", "SMILES_without_its_movable_protons,_and_with_its_donors_numbered": "[F-:1]"}, "about": "An equilibrium in water at 25 °C and infinite dilution, of the sort that decides what wet etches, cleans and polishes dissolve and keep in solution. A complex here has one central atom, and is given in its lowest form found, with whatever number of bound waters that has. Ions and ligands are crossed to fill series, so many of these species would really precipitate, polymerise or react further, or form too slowly to be seen, and none of that is considered.", "series": ["Binding of F⁻, to give M(III) with 3 × fluoride, at a net charge of 0", "Binding of L, with a charge of −1, to give Ga(III) with 3 × L, at a net charge of 0", "Binding of F⁻, to give Ga(III) with n × fluoride, at a net charge of +3 − n"], "method": {"solvent": "There are two models of the water, both inside a continuum. The fuller one gives each solute 12 explicit outer waters, beyond any that are bound to its centre. The other has no outer waters. The continuum has no hydrogen bonds, and hydrates small or highly charged ions too weakly, so without outer waters a reaction that neutralises charge is often too favourable by many powers of ten.", "structures": "The learned potential OrbMol-v2, with a cheap continuum and corrections from DFT, searched the number of bound waters, the donors, the protons' places, the shape and the conformation. The lowest forms were then relaxed in B3LYP-D4 by PySCF, in C-PCM water with SMD's radii, with def2-SVP on H to F, def2-TZVP on heavier atoms (less the main groups' f functions), and diffuse functions on N, chalcogens and halogens. They were ranked by their free energy in ωB97M-V, the main method, less 8 kJ/mol for each bound water, which is our estimate of its gain from outer waters. The lowest was given outer waters, as were any close second and any likely form with one or two more bound waters, which may last only among outer ones. The lowest of those was then taken, by that method and the potential's vibrations, or by DFT's own where those were in doubt. It's used in every method. The model with no outer waters uses the form from which that cluster was begun, which needn't be its own lowest. Except under its clusters, a species is described below as it is with no outer waters.", "outer_waters": "The learned potential searched about 250 arrangements of the outer waters on that form, and B3LYP-D4 relaxed the whole of the likeliest cluster in which the solute keeps its protons and ligands. Its vibrations are from one-sided differences of DFT's forces, less the potential's estimate of their anharmonic error. A solute X has the chemical potential of X(H₂O)₁₂, less that of (H₂O)₁₂ at a twelfth of the liquid's concentration. One minimum so stands for the liquid's many arrangements. Bound waters may come off as it relaxes, which leaves more than 12 outer ones, and those further ones are subtracted at water's own chemical potential. The solute's conformation isn't searched again among the waters, so it may keep an inner hydrogen bond that they would really open. A free ligand, or an ion with only water's ligands, usually has the mean of two or three independent searches. Any CCSD(T) value with outer waters is ωB97M-V's, plus what CCSD(T) changes in the reaction without them, in which each proton is for this counted as H₃O⁺ less H₂O. There is none if a species has another form among the waters.", "free_energies": "All methods share the terms for nuclear motion: a rigid rotor with B3LYP-D4's unscaled harmonic vibrations, from differences of its forces, with Grimme's free-rotor entropy for modes under about 100 cm⁻¹. Small imaginary wavenumbers, which waters' nearly free turns often give, count as real. The terms include the spin's multiplicity and the symmetry number, which for a complex and its clusters is that of its donors on the nearest ideal polyhedron, halved if it's chiral and its ligand isn't. A linear complex has the whole molecule's, if that is larger. Other forms, conformers and orbital degeneracy aren't counted. Solutes are at 1 mol/L, and water is the pure liquid.", "energies": "Final energies are single points by PySCF, in the def2-TZVPD basis with density fitting, in SMD's continuum of water at 25 °C, with SMD18's radii for Br and I and at least 2 Å for each metal. Elements past Kr have def2's scalar-relativistic core potentials, and there is no other relativity, no spin–orbit coupling and no counterpoise correction. The second continuum is C-PCM, with 1.2 times the van der Waals radii (1.32 Å for H, and at least 2.4 Å for metals) and no surface tensions. The values in a vacuum are on the same structures. There most ions with two or more negative charges don't bind their last electrons, which only the basis holds in. CCSD(T) is a composite estimate of its basis limit in a vacuum, with ωB97M-V's solvation energy added: Hartree–Fock in quadruple zeta, MP2's correlation extrapolated from triple and quadruple zeta (both by PySCF), and Psi4's DLPNO-CCSD(T) less its local MP2 in triple zeta, with its normal cut-offs, but for a tight one on pairs and looser ones on triples. The bases are jun-cc-pV(n+d)Z for H, B to F and Al to Cl, cc-pwCVnZ for the d block, and aug-cc-pwCVnZ less its highest diffuse shell for the heavier p block, with core potentials from Cu on. The d block's outer cores and the heavier p block's d shells are correlated, and other cores are frozen. On 14 small reactions of ours, the local approximation was 0.014 eV (0.6% of their mean size) from canonical CCSD(T) on average, and at most 0.04 eV (3%), and bound every complex a little too weakly.", "water": "With outer waters, a water molecule's chemical potential is the step from (H₂O)₁₂ to (H₂O)₁₃, by the means of about 16 searches of each. Without them, it's that of one molecule in the continuum, at 55.34 mol/L.", "properties": "Charges, spins and Wiberg's bond orders are of ωB97M-V's orbitals in SMD, in intrinsic atomic orbitals that are built on the free atoms' Hartree–Fock orbitals. The frontier levels are that calculation's too, where the lowest empty one is often a diffuse state, and the dipole is about the centre of mass.", "tests": "Of 464 species that were searched again with twice the starts, 13 came out over 14 kJ/mol lower with outer waters, which is 2.5 powers of ten in a constant, and 13 as much higher. The largest fall was 25 kJ/mol. Of 925 searches of outer waters on ions that had several, 1 ended over 25 kJ/mol above their middle one, or the lower of two. Such a stray is left out, but wouldn't be noticed in a complex with a ligand, which nearly always has only one. In 189 reactions with no outer waters, ωB97M-V/def2-QZVPPD was 2.9 kJ/mol from the main method on average (4.2% of their free energies' mean size). In 189 reactions with no outer waters, ωB97M-V by Psi4 was 0.9 kJ/mol from the main method on average (1.3% of their free energies' mean size).", "runs": "The runs below include those on rival forms, whose warnings needn't apply to the forms that are used."}, "results": [{"model": "with 12 outer waters", "equation": "[GaF₂(H₂O)₄]⁺ + F⁻ ⇌ [GaF₃(H₂O)₃] + H₂O", "known_error": "Against 553 binding constants that were measured, or follow from measured constants, ωB97M-V's values with 12 outer waters were 2.5 powers of ten off on average (50% of their mean size), with a mean error of +1.8. The other methods' average misses were: PBE0-D3(BJ) 3.3, r²SCAN-D4 2.9, CCSD(T) 2.5 (on 131). Between like-charged cases that differ only in the ion or the ligand, the 2741 changes were off by 67% of their measured mean size, and 92% of the 1754 of a power of ten or more had the right sign. Within one oxidation state, the 2708 changes were off by 67% of their measured mean size, and 92% of the 1736 of a power of ten or more had the right sign. The check of ωB97M-V, whose marks were 2 powers of ten, 50% and 85%, was missed. For the 270 with a ligand that we class, like this one, as binding by one donor, the mean error was +0.3, with a standard deviation of 1.9. For the 47 with this case's charges, the mean error was +0.0, with a standard deviation of 2.1. For the 7 with this ion, the mean error was +3.3, with a standard deviation of 3.2. For the 44 with this ligand, the mean error was +0.1, with a standard deviation of 1.5.", "scatter": "Independent searches of one solute's outer waters scatter by about 6 kJ/mol, which here is a standard deviation of about 1.5 in the value.", "log₁₀ K of binding": {"ωB97M-V": 3.6, "PBE0-D3(BJ)": 2.5, "r²SCAN-D4": 3.1, "CCSD(T)": 5.1}, "agreement": "The 4 methods agree in sign, and span 2.6, or 72% of ωB97M-V's value. They share the structures and the model of the water, whose errors aren't in that spread."}, {"model": "with no outer waters", "equation": "[GaF₂(H₂O)₄]⁺ + F⁻ ⇌ [GaF₃(H₂O)₃] + H₂O", "known_error": "Against 553 binding constants that were measured, or follow from measured constants, ωB97M-V's values with no outer waters were 9.3 powers of ten off on average (185% of their mean size), with a mean error of +9.3. The other methods' average misses were: PBE0-D3(BJ) 10.0, r²SCAN-D4 10.1, LC-ωPBE-D3(BJ) 10.4, CCSD(T) 9.1 (on 188). Between like-charged cases that differ only in the ion or the ligand, the 2741 changes were off by 121% of their measured mean size, and 93% of the 1754 of a power of ten or more had the right sign. Within one oxidation state, the 2708 changes were off by 120% of their measured mean size, and 93% of the 1736 of a power of ten or more had the right sign. The check of ωB97M-V, whose marks were 2 powers of ten, 50% and 85%, was missed. For the 270 with a ligand that we class, like this one, as binding by one donor, the mean error was +6.9, with a standard deviation of 5.1. For the 47 with this case's charges, the mean error was +7.4, with a standard deviation of 4.2. For the 7 with this ion, the mean error was +16.2, with a standard deviation of 8.6. For the 44 with this ligand, the mean error was +14.4, with a standard deviation of 3.7.", "log₁₀ K of binding": {"ωB97M-V": 17.5, "PBE0-D3(BJ)": 17.4, "r²SCAN-D4": 18.3, "LC-ωPBE-D3(BJ)": 16.7, "CCSD(T)": 19.0}, "agreement": "The 5 methods agree in sign, and span 2.3, or 13% of ωB97M-V's value. They share the structures and the model of the water, whose errors aren't in that spread.", "in_another_continuum": {"ωB97M-V in C-PCM": 19.3}}], "free_energy's_parts_kJ_per_mol": {"ωB97M-V energy in a vacuum": -583.9, "ωB97M-V SMD solvation": 488.8, "B3LYP-D4 nuclear motion, with spin and symmetry": -4.6, "total with no outer waters": -99.7, "ωB97M-V change to the model with outer waters": 79.3, "total with 12 outer waters": -20.4}, "species": [{"species": "[GaF₂(H₂O)₄]⁺", "spin": "singlet", "coordination_number": 6, "shape": "octahedral", "opposite_each_other": ["F and F", "H₂O and H₂O", "H₂O and H₂O"], "bonds_to_the_centre": [{"donor": "F", "B3LYP-D4_lengths_Å": [1.836, 1.836], "ωB97M-V_bond_orders": [0.53, 0.53]}, {"donor": "H₂O", "B3LYP-D4_lengths_Å": [2.052, 2.052, 2.059, 2.061], "ωB97M-V_bond_orders": [0.35, 0.35, 0.35, 0.35]}], "ωB97M-V_charges_e": {"Ga": 1.43, "F, on average": -0.66, "H₂O, on average": 0.22}, "most_positive_proton": {"on": "O", "ωB97M-V_charge_e": 0.447, "B3LYP-D4_bond_length_Å": 0.973}, "ωB97M-V_levels_eV": {"highest filled": -12.567, "lowest empty": 0.301}, "ωB97M-V_dipole_D": 5.0, "ωB97M-V_SMD_solvation_energy_kJ_per_mol": -352.0, "CCSD_T1_diagnostic": 0.0118, "B3LYP-D4_zero_point_energy_kJ_per_mol": 270.6, "symmetry_number": 8, "searched": {"relaxations by the learned potential": 264, "constitutions ranked by DFT": 13, "forms that DFT began to relax": 8}, "its_clusters_with_outer_waters": [{"hydrogen_bonds_given_to_the_outer_waters": 8, "hydrogen_bonds_taken_from_them": 4, "ωB97M-V_charge_on_them_e": 0.51, "B3LYP-D4_bonds_to_the_centre_Å": {"F": [1.882, 1.918], "H₂O": [1.994, 2.019, 2.019, 2.031]}, "ωB97M-V_chemical_potential_less_that_with_no_outer_waters_kJ_per_mol": -39.9}]}, {"species": "F⁻", "spin": "singlet", "ωB97M-V_most_negative_donor's_charge_e": -1.0, "ωB97M-V_levels_eV": {"highest filled": -10.196, "lowest empty": 3.901}, "ωB97M-V_dipole_D": 0.0, "ωB97M-V_SMD_solvation_energy_kJ_per_mol": -358.7, "CCSD_T1_diagnostic": 0.0207, "B3LYP-D4_zero_point_energy_kJ_per_mol": 0.0, "symmetry_number": 1, "its_clusters_with_outer_waters": [{"hydrogen_bonds_given_to_the_outer_waters": 0, "hydrogen_bonds_taken_from_them": 5, "ωB97M-V_charge_on_them_e": -0.36, "ωB97M-V_chemical_potential_less_that_with_no_outer_waters_kJ_per_mol": -73.5}, {"hydrogen_bonds_given_to_the_outer_waters": 0, "hydrogen_bonds_taken_from_them": 4, "ωB97M-V_charge_on_them_e": -0.35, "ωB97M-V_chemical_potential_less_that_with_no_outer_waters_kJ_per_mol": -68.4}, {"hydrogen_bonds_given_to_the_outer_waters": 0, "hydrogen_bonds_taken_from_them": 4, "ωB97M-V_charge_on_them_e": -0.33, "ωB97M-V_chemical_potential_less_that_with_no_outer_waters_kJ_per_mol": -70.5}]}, {"species": "[GaF₃(H₂O)₃]", "spin": "singlet", "coordination_number": 6, "shape": "octahedral", "opposite_each_other": ["F and F", "F and H₂O", "H₂O and H₂O"], "bonds_to_the_centre": [{"donor": "F", "B3LYP-D4_lengths_Å": [1.855, 1.855, 1.857], "ωB97M-V_bond_orders": [0.51, 0.5, 0.52]}, {"donor": "H₂O", "B3LYP-D4_lengths_Å": [2.079, 2.085, 2.132], "ωB97M-V_bond_orders": [0.33, 0.33, 0.3]}], "ωB97M-V_charges_e": {"Ga": 1.41, "F, on average": -0.67, "H₂O, on average": 0.2}, "most_positive_proton": {"on": "O", "ωB97M-V_charge_e": 0.443, "B3LYP-D4_bond_length_Å": 0.973}, "ωB97M-V_levels_eV": {"highest filled": -12.041, "lowest empty": 0.426}, "ωB97M-V_dipole_D": 12.41, "ωB97M-V_SMD_solvation_energy_kJ_per_mol": -191.1, "CCSD_T1_diagnostic": 0.0127, "B3LYP-D4_zero_point_energy_kJ_per_mol": 209.2, "symmetry_number": 2, "searched": {"relaxations by the learned potential": 352, "constitutions ranked by DFT": 11, "forms that DFT began to relax": 12}, "other_forms": [{"form": "[GaF₃(H₂O)₂]", "spin": "singlet", "shape": "trigonal bipyramidal", "donors": {"F": 3, "H₂O": 2}, "free_energy_above_it_with_no_outer_waters_kJ_per_mol": {"ωB97M-V": 8.3, "PBE0-D3(BJ)": 2.8, "r²SCAN-D4": 11.6, "LC-ωPBE-D3(BJ)": 2.8}}], "B3LYP-D4_harmonic_wavenumbers_cm⁻¹": "34 103 120 125 133 134 172 180 185 203 207 232 265 306 342 440 475 481 490 525 557 608 644 663 1559 1574 1583 3734 3735 3744 3806 3806 3820", "B3LYP-D4_atoms_Å": "Ga 0.000 0.000 0.000; F -0.215 0.799 -1.663; F 1.016 -1.432 -0.598; F -0.962 1.266 0.954; O 1.752 1.067 0.375; O 0.229 -0.931 1.904; O -1.721 -1.142 -0.234; H 1.701 1.658 1.146; H -2.368 -1.060 0.488; H 1.046 -1.450 1.990; H -1.547 -2.094 -0.329; H 0.227 -0.308 2.651; H 2.538 0.511 0.517", "its_clusters_with_outer_waters": [{"hydrogen_bonds_given_to_the_outer_waters": 6, "hydrogen_bonds_taken_from_them": 5, "ωB97M-V_charge_on_them_e": 0.21, "B3LYP-D4_bonds_to_the_centre_Å": {"F": [1.894, 1.898, 1.919], "H₂O": [2.004, 2.019, 2.058]}, "ωB97M-V_chemical_potential_less_that_with_no_outer_waters_kJ_per_mol": -40.4}], "the_first_cluster's_B3LYP-D4_atoms_Å": "Ga 0.000 0.000 0.000; F -0.282 0.378 -1.838; F 1.338 -1.300 -0.450; F -1.169 1.388 0.542; O 1.544 1.361 0.057; O 0.260 -0.500 1.939; O -1.492 -1.337 -0.023; H 1.339 2.145 0.620; H -1.359 -2.153 0.532; H 0.813 -1.312 2.100; H -1.819 -1.691 -0.899; H 0.620 0.216 2.538; H 2.376 0.944 0.401; O -2.507 -2.577 -2.170; H -1.736 -3.038 -2.580; H -2.956 -3.258 -1.614; O 1.153 1.434 3.549; H 0.934 2.220 2.997; H 2.121 1.426 3.606; O 3.570 -0.313 0.692; H 2.893 -0.915 0.314; H 3.621 -0.556 1.629; O 1.766 -2.678 2.445; H 1.488 -3.133 3.256; H 1.667 -3.343 1.745; O -2.619 0.027 -3.164; H -2.780 -0.893 -2.865; H -1.817 0.278 -2.655; O -0.178 -3.658 -3.145; H -0.138 -4.247 -3.913; H 0.219 -2.791 -3.440; O -1.320 -0.473 -5.536; H -1.865 -0.233 -4.744; H -1.192 0.358 -6.018; O 0.341 3.228 1.643; H -0.423 2.727 1.268; H 0.169 4.170 1.498; O 0.921 -3.929 -0.601; H 0.551 -4.011 -1.508; H 1.134 -2.969 -0.537; O -3.498 -4.369 -0.321; H -2.697 -4.283 0.248; H -3.523 -5.301 -0.585; O 0.742 -1.210 -3.806; H 0.113 -0.943 -4.516; H 0.465 -0.663 -3.039; O -1.182 -3.770 1.058; H -0.375 -3.951 0.499; H -0.928 -3.954 1.975"}], "run_times": ["a search by a learned potential (OrbMol-v2, with a cheap continuum), with single points by B3LYP-D4 in C-PCM water in PySCF, 3 runs (3 to 15 atoms): 18 to 96 s each on 8 vCPUs (AMD EPYC, Intel Xeon).", "relaxation of the likeliest forms by B3LYP-D4 in C-PCM water, in PySCF, 4 runs (13 to 15 atoms): 68 to 240 s each on 8 vCPUs (AMD EPYC).", "a search by a learned potential (OrbMol-v2, with a cheap continuum), with single points and forces by B3LYP-D4 in C-PCM water in PySCF, 2 runs (13 to 15 atoms): 106 to 139 s each on 8 vCPUs (AMD EPYC).", "relaxation of the likeliest forms by B3LYP-D4 in C-PCM water, in PySCF, 2 runs (3 to 10 atoms): 17 to 517 s each on 4 vCPUs (AMD EPYC, Intel Xeon).", "vibrations by B3LYP-D4 in C-PCM water, in PySCF, 2 runs (3 to 10 atoms): 5 to 139 s each on 4 vCPUs (AMD EPYC).", "def2-TZVPD single points in PySCF, in four functionals in SMD water, and in ωB97M-V also in C-PCM and a vacuum, 13 runs (1 to 15 atoms): 8 to 331 s each on 4 vCPUs (AMD EPYC, Intel Xeon).", "vibrations by B3LYP-D4 in C-PCM water, in PySCF, 2 runs (13 to 15 atoms): 87 to 151 s each on 16 vCPUs (AMD EPYC, Intel Xeon).", "a search of outer waters by a learned potential (OrbMol-v2, with a cheap continuum), 5 runs (37 to 51 atoms): 409 to 1,072 s each on 32 vCPUs (AMD EPYC).", "relaxation with outer waters by B3LYP-D4 in C-PCM water, in PySCF, 5 runs (37 to 51 atoms): 219 to 1,025 s each on 16 vCPUs (AMD EPYC).", "vibrations with outer waters by B3LYP-D4 in C-PCM water, in PySCF, 7 runs (37 to 51 atoms): 590 to 1,799 s each on 32 vCPUs (AMD EPYC, Intel Xeon).", "def2-TZVPD single points in PySCF, in three functionals in SMD water, 2 runs (49 to 51 atoms): 784 to 1,137 s each on 16 vCPUs (AMD EPYC, Intel Xeon).", "single point by B3LYP-D4 in C-PCM water, in PySCF (1 atoms): 10 s on 4 vCPUs (AMD EPYC).", "def2-TZVPD single points in PySCF, in three functionals in SMD water, 3 runs (37 atoms): 510 to 528 s each on 8 vCPUs (AMD EPYC)."]}